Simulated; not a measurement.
{"material": "amorphous Sn₅₄Ga₃₇Si₉ oxide", "family": "amorphous oxide semiconductors", "design": {"base": "Sn", "second": "Si", "second_percent": 9, "third": "Ga", "third_percent": 37, "fourth": null, "fourth_percent": 0}, "nominal_atomic_percent": {"Ga": 13.14, "O": 64.48, "Si": 3.2, "Sn": 19.18}, "method": "One cell of this glass, which learned potentials quenched from the melt and DFT then relaxed. One cell's values scatter about the glass's. Springs kept the hot anions from pairing. So fast a quench leaves more disorder than a real glass has, and the composition may really crystallise or unmix. VASP then calculated the cells in r²SCAN+rVV10 at one k-point, without spin. A cell counts as relaxed if no force is over 0.15 eV/Å. A learned potential proposes how the ions follow a strain or a field, and directions in which it slides are pinned. That can leave one cell's modulus a fifth too high. The moduli are Voigt's averages, an upper bound. Neighbours are counted within 1.32 times the cation's usual distance to its three nearest anions, and their means are over the cations. The mean bond length averages each kind of bond's median. The formation energy is from the elements' crystals and molecules, whose runs had their own cutoff and k-meshes, with no correction. The electrons' responses are plain r²SCAN's. The spectrum is of independent electrons on a finer mesh, with the empty bands raised by HSE06's shift. Tauc's line is fitted where α is 30,000 to 200,000 per cm, and no gap is given where it ends well below the cells' lowest transitions. The index is at 633 nm, from ε∞ in a finite field, with that spectrum's dispersion.", "check_against_measurements": {"summary": "Against measurements on dense films and bulk glasses of oxides and oxynitrides, this method's mean error, and its root-mean-square error in a change, were: density 1% low and 5% (45 cases); Young's modulus 18% low and 21% (29 cases); index 1% high and 3% (34 cases); dielectric constant κ 3% low and 37% (76 cases); Tauc gap 13% low and 23% (31 cases, and 1 with no value). Over amorphous materials of all sorts, they were 1% high and 2% for 50 bond lengths, and 1% high and 13% for 53 coordination numbers. No formation energy or thermal conductivity was compared.", "properties": {"density": {"bar": "met", "least_change_taken_as_resolved": "12%"}, "Young's modulus": {"bar": "missed, with an error in a change of 21% (23% among films), against a bar of 11% and 64% for predicting no change", "least_change_taken_as_resolved": "26%"}, "refractive index": {"bar": "missed, with an error in a change of 4.1% among films, against a bar of 3.5% and 19% for predicting no change", "least_change_taken_as_resolved": "7%"}, "dielectric constant κ": {"bar": "missed, with an error in a change of 37% (45% among films), against a bar of 15% and 90% for predicting no change", "least_change_taken_as_resolved": "57%"}, "mean bond length": {"bar": "missed, with an error in a change of 2.7% among films, against a bar of 2% and 22% for predicting no change", "least_change_taken_as_resolved": "4%"}, "mean coordination number": {"bar": "missed, with an error in a change of 13% (15% among films), against a bar of 10% and 69% for predicting no change", "least_change_taken_as_resolved": "17%"}}}, "atoms_in_the_cell": {"Ga": 14, "O": 65, "Si": 3, "Sn": 19}, "density_g_per_cm3": 5.846, "youngs_modulus_gpa": 134.286, "mean_coordination": 5.361, "mean_bond_length_angstrom": 1.992, "formation_energy_ev_per_atom": -1.943, "bulk_modulus_gpa": 109.112, "shear_modulus_gpa": 51.852, "failures": [], "structure_from_the_learned_potential": {"cubic_cell_side_angstrom": 10.772, "positions_angstrom": {"Ga": [[8.833, 5.96, 7.371], [8.858, 8.913, 5.771], [9.97, 6.368, 4.638], [2.134, 9.601, 8.636], [7.005, 6.338, 4.758], [0.052, 0.248, 6.357], [0.683, 1.813, 8.644], [1.272, 3.237, 2.354], [3.133, 6.022, 2.166], [5.493, 5.51, 10.607], [4.961, 10.27, 10.226], [3.475, 5.056, 8.646], [5.871, 7.608, 1.848], [6.3, 4.371, 7.795]], "O": [[1.688, 9.63, 10.468], [4.735, 0.671, 6.218], [3.937, 4.418, 10.402], [2.049, 8.247, 5.628], [5.03, 6.33, 8.917], [8.865, 5.088, 5.605], [6.183, 2.05, 3.957], [3.131, 6.181, 4.03], [6.577, 3.451, 6.072], [5.072, 1.528, 9.673], [6.534, 0.663, 1.234], [7.127, 9.281, 6.653], [4.569, 8.318, 6.618], [8.189, 4.213, 7.929], [3.838, 0.313, 0.92], [5.682, 7.379, 3.807], [2.495, 2.251, 9.0], [2.734, 2.488, 6.201], [6.86, 4.641, 3.754], [4.397, 3.981, 4.572], [7.988, 3.149, 1.239], [10.288, 2.967, 2.046], [1.803, 5.072, 9.411], [9.599, 5.52, 2.917], [8.961, 2.494, 4.495], [1.425, 0.476, 4.984], [7.909, 7.17, 8.632], [9.96, 8.049, 0.891], [3.797, 10.382, 8.738], [0.795, 5.489, 5.465], [1.084, 9.977, 2.154], [10.38, 2.027, 7.034], [8.157, 10.503, 4.491], [10.511, 5.625, 8.146], [5.794, 10.297, 3.556], [1.861, 2.198, 1.057], [8.069, 1.538, 9.775], [6.923, 6.573, 0.522], [1.623, 4.991, 2.048], [10.732, 0.874, 10.12], [10.292, 5.599, 0.047], [2.911, 5.688, 6.943], [7.411, 8.695, 1.62], [7.518, 1.242, 6.991], [10.389, 9.706, 5.061], [6.504, 4.157, 9.797], [4.803, 6.056, 1.542], [1.63, 7.904, 8.479], [9.92, 7.373, 6.445], [9.004, 9.583, 9.942], [3.187, 9.057, 3.393], [3.384, 1.323, 3.628], [1.629, 3.103, 4.152], [8.363, 7.532, 4.496], [4.969, 2.764, 1.382], [2.119, 7.355, 1.341], [0.308, 7.468, 3.492], [4.705, 8.715, 0.682], [9.326, 0.355, 1.562], [10.575, 3.318, 9.621], [6.42, 9.485, 9.24], [9.494, 10.059, 7.293], [6.55, 6.141, 6.599], [1.334, 0.231, 7.733], [4.57, 3.655, 7.82]], "Si": [[2.39, 1.736, 4.78], [5.908, 3.526, 4.602], [0.244, 4.929, 9.536]], "Sn": [[3.435, 2.525, 0.017], [7.715, 10.389, 2.555], [8.685, 3.781, 3.053], [3.945, 7.84, 4.849], [4.954, 1.072, 2.545], [9.593, 2.169, 0.337], [3.965, 1.623, 7.741], [2.62, 4.593, 5.278], [0.229, 6.501, 1.698], [1.122, 6.867, 6.951], [8.67, 3.016, 6.379], [8.025, 10.648, 8.467], [6.537, 2.433, 0.022], [6.068, 7.794, 7.783], [10.621, 9.945, 0.475], [8.229, 7.852, 10.57], [2.845, 9.267, 1.331], [1.198, 9.228, 4.044], [6.479, 0.237, 5.468]]}}, "structure_relaxed_by_dft": {"cubic_cell_side_angstrom": 10.736, "positions_angstrom": {"Ga": [[8.788, 5.942, 7.32], [8.808, 8.889, 5.711], [9.941, 6.372, 4.591], [2.132, 9.563, 8.591], [7.022, 6.286, 4.754], [0.049, 0.244, 6.329], [0.675, 1.831, 8.611], [1.273, 3.192, 2.357], [3.156, 5.98, 2.181], [5.497, 5.496, 10.594], [4.973, 10.253, 10.2], [3.429, 5.053, 8.672], [5.906, 7.578, 1.864], [6.263, 4.385, 7.76]], "O": [[1.694, 9.596, 10.429], [4.686, 0.682, 6.166], [3.922, 4.396, 10.407], [2.041, 8.228, 5.623], [5.002, 6.332, 8.922], [8.758, 5.109, 5.513], [6.168, 2.021, 3.921], [3.131, 6.153, 4.049], [6.529, 3.437, 6.03], [5.057, 1.534, 9.632], [6.502, 0.625, 1.192], [7.062, 9.185, 6.546], [4.498, 8.27, 6.658], [8.166, 4.189, 7.884], [3.815, 0.318, 0.912], [5.677, 7.343, 3.826], [2.477, 2.285, 8.971], [2.713, 2.487, 6.192], [6.805, 4.615, 3.699], [4.347, 3.937, 4.532], [7.942, 3.137, 1.246], [10.246, 2.992, 2.036], [1.768, 5.14, 9.497], [9.567, 5.522, 2.861], [8.958, 2.492, 4.473], [1.461, 0.444, 4.985], [7.9, 7.127, 8.614], [9.991, 8.062, 0.993], [3.789, 10.362, 8.708], [0.769, 5.455, 5.427], [1.105, 9.975, 2.15], [10.327, 2.025, 7.011], [8.132, 10.507, 4.466], [10.486, 5.568, 8.061], [5.763, 10.219, 3.537], [1.804, 2.151, 1.027], [8.046, 1.54, 9.753], [6.974, 6.491, 0.554], [1.638, 4.948, 2.015], [10.666, 0.871, 10.054], [10.139, 5.732, 10.711], [2.859, 5.651, 6.957], [7.442, 8.642, 1.6], [7.467, 1.214, 6.984], [10.346, 9.679, 5.015], [6.496, 4.149, 9.752], [4.829, 6.033, 1.563], [1.556, 7.881, 8.464], [9.866, 7.355, 6.405], [9.002, 9.474, 9.928], [3.203, 9.029, 3.382], [3.352, 1.349, 3.572], [1.596, 3.082, 4.157], [8.339, 7.531, 4.412], [4.946, 2.75, 1.396], [2.155, 7.314, 1.325], [0.371, 7.436, 3.485], [4.732, 8.695, 0.688], [9.305, 0.377, 1.558], [10.523, 3.351, 9.63], [6.392, 9.5, 9.148], [9.442, 10.017, 7.264], [6.517, 6.124, 6.606], [1.333, 0.241, 7.704], [4.534, 3.659, 7.796]], "Si": [[2.39, 1.726, 4.766], [5.865, 3.5, 4.553], [0.203, 4.959, 9.502]], "Sn": [[3.41, 2.499, 0.035], [7.7, 10.335, 2.533], [8.646, 3.789, 3.048], [3.947, 7.824, 4.851], [4.943, 1.041, 2.533], [9.562, 2.169, 0.347], [3.95, 1.627, 7.72], [2.595, 4.567, 5.284], [0.273, 6.474, 1.692], [1.101, 6.852, 6.91], [8.602, 2.966, 6.353], [8.035, 10.612, 8.495], [6.506, 2.438, 0.025], [6.043, 7.789, 7.786], [10.606, 9.934, 0.479], [8.368, 7.666, 10.564], [2.856, 9.227, 1.32], [1.216, 9.215, 4.029], [6.438, 0.193, 5.458]]}}, "run_times": ["melt and quench on the learned potential PET-MAD-S 1.6 (with VASP's single points, to correct its pressure), 6 runs (96 to 104 atoms): 2,323 to 3,620 s each on 16 vCPUs (AMD EPYC, Intel Xeon).", "r²SCAN+rVV10 relaxation in VASP, 6 runs (96 to 104 atoms): 654 to 1,851 s each on 16 vCPUs (AMD EPYC, Intel Xeon).", "r²SCAN response to a field in VASP, 4 runs (99 to 104 atoms): 2,491 to 2,816 s each on 16 vCPUs (AMD EPYC).", "r²SCAN+rVV10 force constants in VASP, 4 runs (99 to 104 atoms): 1,336 to 2,220 s each on 16 vCPUs (AMD EPYC).", "r²SCAN+rVV10 elastic constants in VASP, 6 runs (96 to 104 atoms): 1,677 to 3,212 s each on 16 vCPUs (AMD EPYC).", "HSE06 levels in VASP, 4 runs (99 to 104 atoms): 271 to 543 s each on 16 vCPUs (AMD EPYC, Intel Xeon).", "r²SCAN optical spectrum in VASP, 4 runs (99 to 104 atoms): 1,767 to 2,594 s each on 16 vCPUs (AMD EPYC, Intel Xeon)."]}